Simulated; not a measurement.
{"formula": "Pt3Cd", "space_group": "Pm-3m", "property": "plasma frequency and Fermi velocity", "method": {"name": "r²SCAN", "program": "The DFT code and BoltzTraP2 26.3.1", "known_error": "In our tests on 28 metals, its plasma frequencies missed the measured ones by 13% in the median and were mostly too high, most of all in the magnets Fe and FeSn, at 1.7 and 2.6 times the measured."}, "notes": ["BoltzTraP2 interpolated the bands from 140 irreducible k-points. The sums over the Fermi surface are at 300 K, without spin–orbit coupling. The plasma frequency is Drude's, unscreened. All electrons are taken to have one mean free path λ, which isn't calculated. Correlations that make electrons heavier are left out."], "structure": {"cell": {"a": 4.004}, "sites": [["Pt", "3c", 0, 0.5, 0.5], ["Cd", "1a", 0, 0, 0]], "relaxed_in": "r²SCAN", "starting_structure": "a calculated one from the Materials Cloud three-dimensional crystals database, as copied in the data set Massive Atomic Diversity"}, "values": {"plasma_frequency_eV": 6.2, "rms_fermi_velocity_1e5_m_per_s": 4.88, "resistivity_times_mean_free_path_1e-16_ohm_m2": 6.75}, "ground_state": {"method": "r²SCAN", "program": "dft", "energy_above_hull_meV_per_atom": 0, "magnetic_order": "none"}, "notes_on_the_results": {"notes": ["On their own k-mesh, these sums have 0.99 states per eV and atom at the Fermi level."]}, "run_times": {"this_property": ["r²SCAN single point with band energies, 3 runs (4 atoms, 686 k-points): from 7 s (bands at 55 k-points) to 17 s (bands at 320 k-points) on 4 vCPUs (AMD EPYC), summing to 33 s.", "BoltzTraP2, band interpolation and Boltzmann transport, 2 runs (4 atoms, 7 bands): 14 s (55 irreducible k-points) and 14 s (140 irreducible k-points) on 4 vCPUs (Intel Xeon).", "Together these used 4.1 vCPU-minutes."]}}